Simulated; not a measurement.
{"title": "A matched pair for the selective deposition of Ru: RuO₄, with Hthd as the inhibitor, on TiN(100) and on SiO₂", "precursor": "RuO₄ [ruthenium tetroxide]", "inhibitor": "Hthd [2,2,6,6-tetramethyl-3,5-heptanedione (enol)]", "co-reactant": "H₂ [hydrogen]", "series": ["Selective deposition: each precursor, after Hthd [2,2,6,6-tetramethyl-3,5-heptanedione (enol)], on two surfaces. The first is bare TiN(100), and the second is amorphous SiO₂ with 4.1 OH per nm²", "Selective deposition: RuO₄ [ruthenium tetroxide], after each inhibitor, on two surfaces. The first is bare TiN(100), and the second is amorphous SiO₂ with 4.1 OH per nm²"], "method": "Plane-wave PAW DFT, on periodic slabs. Learned potentials quenched any glass and proposed the poses and paths, and r²SCAN+rVV10 refined the lowest, so it gives the structures, bond lengths and charges. The other functionals' energies are single points on those structures, with hybrids only where the slab has a gap. A lower pose or path may exist, and only a few sorts of first reaction were searched. On a layer those were up to three sorts at what is left of the surface, and one attack on the inhibitor.", "known_errors": "Such calculations failed our test of whether they predict a measured selectivity. A kinetic rule, which we fixed beforehand, turned their energies into a call of growth on one surface, on the other, or with no selectivity. It was right for 22 of 50 published cases (44%), where always saying “no selectivity” is right for 25. Of the 25 selective cases it got 6 and had 3 backwards, and it called 9 of the other 25 selective. Where all the functionals agreed it was right for 19 of 38. On 24 further cases it got 11, as does that same guess. This tests the slabs, the energies and that rule together, and says nothing of any one energy's accuracy. The simpler comparisons of rates that are given here weren't tested themselves, and neither they nor the methods' agreement should be read as a forecast of whether or where a film grows. Each surface is one small, ideal patch, which is taken to stay as it is. A rate is that of the most reactive site that was found, however scarce, so a face with few such sites can seem as reactive as one with many. Steps, grain boundaries, dirt, later reactions, the precursor's decomposition in the gas and the growth of nuclei are left out, so a ratio of first steps' rates isn't a film's selectivity. This method's transition states missed our check against measurements: r²SCAN+rVV10 put 18 of 19, mostly of small molecules on silicon and metals, lower against the gas than experiments do, and was off by 0.38 eV on average (76% of their mean size, or 3.7 decades in a rate at 250 °C), and rev-vdW-DF2 by 0.30 eV (59%). A second check judged r²SCAN+rVV10's mean errors by pass marks that we fixed beforehand. Its measurements are mostly of small molecules, and its desorptions mostly of weakly bound ones, near 200 K. The 55 free-energy barriers to desorption from metals were 22% off, mostly too high, which passes, but is no better than guessing one value for all (rev-vdW-DF2 was 30% off, mostly too low, and misses). Without Au and Ag r²SCAN+rVV10's error is 32%, which would miss. The 31 on bare oxides and graphite were 18% off, which passes (rev-vdW-DF2 was 29% off, and misses). The 20 prefactors of desorption were 1.5 decades off, mostly too high, which only just passes, but is no better than guessing one value for all. The 16 free-energy barriers to a first reaction on metals were 26% off, mostly too low, which misses (rev-vdW-DF2 was 26% off, mostly too low, and misses). The 14 free-energy barriers to a layer's decomposition on metals were 51% off, mostly too high, which misses, and is no better than guessing one value for all (rev-vdW-DF2 was 50% off, and misses). The worst was four times too high, in a perfect layer that left its fragments no free site, and 3 more layers gave no value. The 10 chances that a precursor reacts at a collision were 4.2 decades off, too high in 8, which misses, and is no better than guessing one value for all (rev-vdW-DF2 was 4.0 decades off, too high in 8, and misses). About half of those references are our estimates from the dose that saturates a face, whereas the calculation is for its best site. The 12 chances that H₂ or CH₄ reacts at a collision with a metal were 1.6 decades off, too high in 12, which passes (rev-vdW-DF2 was 1.0 decades off, too high in 10, and passes). The 43 full layers' densities were 27% off, which misses. On metals the outcome was right for 42 of 43 molecules that react on heating, and 18 of 27 that leave whole, which misses. Another 5 of its slowest cases hadn't ended. No rate was checked for a precursor of Mo, Ru or Hf, on a native oxide, or for any precursor on a layer. The SiO₂ slab isn't in its lowest form. The values here count from the slab as it was prepared, unless they say otherwise.", "definitions": "Energies are electronic ones, in eV, with no zero-point term. A binding energy, a top and a reaction energy count from the surface and the molecule apart, and are negative where they lie lower. A reaction's top is its highest saddle, or what stands in for one, and its products may lie higher still. Its barrier is that top above the whole molecule's bound state, as it's given. No barrier was searched between that state and the gas or a path's start, so the desorption barrier is taken as the binding's size. A reaction's values are those of the site where its path was followed, and its product may lie lower at another. A table of the fastest reaction's rates takes each method's own fastest at each temperature. But on a layer each reaction's way in from the gas was followed too, and gives the top where it's the harder step. A layer's loss counts from the intact layer, with any co-reactant apart. It's that of one of the better-held molecules, so a weaker one may go sooner, and the last ones later. A method that has no value for it is given r²SCAN+rVV10's in the fates. Those and the uptakes are a freshly dosed layer's, before any co-reactant. A star marks what is bound to the surface, and ·H a molecule or ligand that has taken up a hydrogen.", "rates": {"about": "Rates are by transition-state theory, from each named method's energies on r²SCAN+rVV10's structures, with a value for each temperature. The spread is the range of the methods' logarithms. rev-vdW-DF2 and optB88-vdW are close kin, so their agreement shows little. Gases are ideal, with their translation, rigid rotation, symmetry number and spin. Calculated vibrations are r²SCAN+rVV10's harmonic ones, of the whole molecule and of the surface's light atoms that it engages. A small imaginary one counts as real, and any under 50 cm⁻¹ is raised to that. Vibrations from the clean face are r²SCAN+rVV10's harmonic ones for the same sort of state without the inhibitor, so they leave out any entropy that crowding takes. Estimated vibrations come from a rule of ours, which turns a gas's rigid motions into soft vibrations and is fitted to calculated ones, so their prefactors are only typical ones. On 919 calculated states, most of them outside that fit, it misses the free energy's thermal part by 12% on average (about 13-fold in a rate at 280 °C), and by far more with bulky ligands, so it's shifted to match a like calculated state where there is one. Every site is taken to cover 0.2 nm², to match the calculated one, to ignore its neighbours and to trap each molecule that strikes it while it's empty. Desorption follows from that by detailed balance. “At once” marks a constant over kT/h, about 10¹³ s⁻¹, where this theory fails and no spread is given. A reaction's rate is how fast an unreacted site is converted for good, if that were its only reaction. A product can fall back until its by-product leaves, or until a further step uses it up, which is assumed to take a second. Only the time that a site spends unreacted is counted, so a rate can exceed that step's. A reaction with no barrier, whose product lies below the bound molecule, is taken straight from the gas, with no wait as that molecule, so its rate is an upper limit. A layer's group that leaves as a molecule counts as lost only once it's in the gas. An H atom that splits off an arriving molecule on a metal is assumed not to return. The rate includes the wait for a molecule, so it can't exceed the collisions, and methods that all reach that limit may still differ on the barrier. Tunnelling, other conformers and a weakly bound molecule's free gliding are left out, so the spread isn't the whole error. These are single steps on an ideal face, and not rates of growth.", "celsius": [150, 250, 350], "pressures_Pa": {"precursor": 10, "inhibitor": 100, "co-reactant": 100}}, "surfaces": {"TiN(100)": {"is": "bare TiN(100)", "work_function_eV": {"r²SCAN+rVV10": 2.79}}, "SiO₂": {"is": "amorphous SiO₂ with 4.1 OH per nm²", "note": "This is one patch of 1.5 nm² of one glass, whose sites differ from each other and from other patches'. It has strained small rings, and hollows about 5 Å deep.", "slab's_band_edges_from_the_vacuum_eV": {"r²SCAN+rVV10": {"highest_filled": -8.15, "lowest_empty": -1.93}, "HSE06-D3(BJ)": {"highest_filled": -9.09, "lowest_empty": -1.75}}}}, "precursor_on_the_clean_surfaces": {"TiN(100)": {"cell": "1.16 nm², 104 atoms before the gas, 3×3 k-points and 540 eV", "doubts": ["Some of these results are doubtful; see the notes after them."], "whole_molecule": {"held_by": "4 bonds between its O and the face's Ti and 1 bond between its Ru and the face's N", "shortest_distances_Å": {"its O to the face's Ti": 1.73, "its Ru to the face's N": 1.98}, "its_most_stretched_bond": "Ru–O, by 22%", "bader_charge_of_the_bound_molecule_e": -2.63, "binding_energy_eV": {"r²SCAN+rVV10": -8.75, "rev-vdW-DF2": -7.29, "optB88-vdW": -7.72, "spread": "1.46 eV (17%)"}, "vibrations": "calculated", "desorption": {"log10_prefactor_per_second_at_250_C": 17.5, "log10_rate_constant_per_second": {"r²SCAN+rVV10": [-85.8, -66.1, -52.7], "rev-vdW-DF2": [-68.4, -51.9, -40.8], "optB88-vdW": [-73.5, -56.1, -44.3], "spread": [17.4, 14.2, 11.9]}}}, "fastest_reaction_by_r²SCAN+rVV10_at_250_C": {"equation": "RuO₄ → RuO₂* + O* + O*, in which further bonds part too", "doubts": ["Some of these results are doubtful; see the notes after them."], "sort": "scission of its Ru–O bond", "lengths_at_its_top_Å": {"Ru–O, parting": 2.93}, "bader_charge_of_the_gas's_atoms_at_its_end_e": -3.13, "reaction_energy_eV": {"r²SCAN+rVV10": -7.85, "rev-vdW-DF2": -6.43, "optB88-vdW": -6.95, "spread": "1.42 eV (18%)"}, "vibrations": "calculated", "log10_prefactor_per_second_at_250_C": 12.9, "notes_on_the_results": {"doubts": ["By r²SCAN+rVV10 at 250 °C its product mostly falls back, so its rate rests on the assumed further step, and would be higher if that is quicker.", "One of its bonds parts where no saddle was located, so its saddle is that of another stage.", "Bonds other than its own changed too, and the energies include that."]}}, "notes_on_the_results": {"doubts": ["The bound molecule has a bond far longer than in the gas (Ru–O, by 22%), so it's only loosely called whole."]}}, "SiO₂": {"cell": "1.45 nm², 101 atoms before the gas, 1×1 k-points and 540 eV", "whole_molecule": {"held_by": "no bond or hydrogen bond, going by distances", "shortest_distances_Å": {"its Ru to the face's O": 3.24}, "bader_charge_of_the_bound_molecule_e": -0.02, "binding_energy_eV": {"r²SCAN+rVV10": -0.64, "rev-vdW-DF2": -0.49, "optB88-vdW": -0.7, "HSE06-D3(BJ)": -0.7, "ωB97M-V": -0.62, "spread": "0.21 eV (33%)"}, "vibrations": "calculated", "desorption": {"log10_prefactor_per_second_at_250_C": 15.2, "log10_rate_constant_per_second": {"r²SCAN+rVV10": [8.9, 10.1, 10.9], "rev-vdW-DF2": [10.6, 11.5, 12.1], "optB88-vdW": [8.2, 9.5, 10.4], "HSE06-D3(BJ)": [8.2, 9.6, 10.5], "ωB97M-V": [9.1, 10.3, 11.1], "spread": [2.0, 1.7]}}}, "fastest_reaction_by_r²SCAN+rVV10_at_250_C": {"equation": "O–H* + RuO₄ → O–RuO₃(OH)*", "doubts": ["Some of these results are doubtful; see the notes after them."], "sort": "addition of the face's O–H to its oxo ligand", "lengths_at_its_top_Å": {"O–H, parting": 1.39, "Ru–O, forming": 2.22}, "bader_charge_of_the_gas's_atoms_at_its_end_e": -0.1, "reaction_energy_eV": {"r²SCAN+rVV10": 0.51, "rev-vdW-DF2": 0.62, "optB88-vdW": 0.41, "HSE06-D3(BJ)": 0.64, "ωB97M-V": 0.67, "spread": "0.26 eV (51%)"}, "vibrations": "calculated", "log10_prefactor_per_second_at_250_C": 11.0, "notes_on_the_results": {"doubts": ["By r²SCAN+rVV10 at 250 °C its product mostly falls back, so its rate rests on the assumed further step, and would be higher if that is quicker."]}}}}, "inhibitor_on_the_clean_surfaces": {"TiN(100)": {"cell": "1.78 nm², 160 atoms before the gas, 3×3 k-points and 540 eV", "whole_molecule": {"held_by": "2 bonds between its O and the face's Ti and 1 bond between its C and the face's Ti", "shortest_distances_Å": {"its O to the face's Ti": 2.01, "its C to the face's Ti": 2.3}, "its_most_stretched_bond": "C–O, by 14%", "bader_charge_of_the_bound_molecule_e": -1.24, "binding_energy_eV": {"r²SCAN+rVV10": -2.37, "rev-vdW-DF2": -1.81, "optB88-vdW": -2.16, "spread": "0.56 eV (24%)"}, "vibrations": "calculated", "desorption": {"log10_prefactor_per_second_at_250_C": 19.7, "log10_rate_constant_per_second": {"r²SCAN+rVV10": [-8.2, -2.8, 0.8], "rev-vdW-DF2": [-1.5, 2.6, 5.3], "optB88-vdW": [-5.7, -0.8, 2.5], "spread": [6.7, 5.4, 4.5]}}}, "fastest_reaction_by_r²SCAN+rVV10_at_250_C": {"equation": "Hthd → thd* + H*, by O–H scission, with the H going to the face's N", "doubts": ["Some of these results are doubtful; see the notes after them."], "sort": "scission of its O–H bond at the face's N", "lengths_at_its_top_Å": {"O–H, parting": 1.15, "H–N, forming": 1.41}, "bader_charge_of_the_gas's_atoms_at_its_end_e": -0.51, "reaction_energy_eV": {"r²SCAN+rVV10": -2.04, "rev-vdW-DF2": -1.64, "optB88-vdW": -1.94, "spread": "0.40 eV (20%)"}, "vibrations": "calculated", "log10_prefactor_per_second_at_250_C": 14.4, "notes_on_the_results": {"doubts": ["By r²SCAN+rVV10 at 250 °C its H could return within a second, so its rate holds only if that H is carried off."]}}, "other_reactions": [{"equation": "Hthd → C₁₁H₁₉O₂* + H*, by C–H scission, with the H going to the face's N", "r²SCAN+rVV10": {"reaction_energy_eV": -0.36}, "notes_on_the_results": {"doubts": ["At 250 °C its product mostly falls back."]}}]}, "SiO₂": {"cell": "1.45 nm², 101 atoms before the gas, 1×1 k-points and 540 eV", "whole_molecule": {"held_by": "1 hydrogen bond between its O and the face's H", "shortest_distances_Å": {"its O to the face's H": 1.71}, "bader_charge_of_the_bound_molecule_e": 0.04, "binding_energy_eV": {"r²SCAN+rVV10": -1.26, "rev-vdW-DF2": -1.15, "optB88-vdW": -1.53, "HSE06-D3(BJ)": -1.34, "ωB97M-V": -1.33, "spread": "0.38 eV (30%)"}, "vibrations": "calculated", "desorption": {"log10_prefactor_per_second_at_250_C": 18.5, "log10_rate_constant_per_second": {"r²SCAN+rVV10": [4.9, 7.5, 9.3], "rev-vdW-DF2": [6.2, 8.6, 10.2], "optB88-vdW": [1.7, 5.0, 7.1], "HSE06-D3(BJ)": [3.9, 6.7, 8.6], "ωB97M-V": [4.2, 6.9, 8.8], "spread": [4.5, 3.6, 3.1]}}}, "fastest_reaction_by_r²SCAN+rVV10_at_250_C": {"equation": "OH* + Hthd → thd* + H₂O", "sort": "condensation of its O–H with the face's O–H group", "lengths_at_its_top_Å": {"O–H, parting": 1.55, "Si–O, parting": 2.01, "H–O, forming": 1.0, "Si–O, forming": 1.68}, "reaction_energy_with_the_by_product_in_the_gas_eV": {"r²SCAN+rVV10": -0.17, "rev-vdW-DF2": -0.11, "optB88-vdW": -0.48, "HSE06-D3(BJ)": -0.32, "ωB97M-V": -0.36, "spread": "0.37 eV (218%)"}, "the_same_with_the_product_settled_to_a_lower_form_which_the_rates_do_not_use_eV": {"r²SCAN+rVV10": -0.32, "rev-vdW-DF2": -0.19, "optB88-vdW": -0.5, "HSE06-D3(BJ)": -0.35, "ωB97M-V": -0.47, "spread": "0.31 eV (97%)"}, "desorption_barrier_of_the_by_product_eV": {"r²SCAN+rVV10": 0.44, "rev-vdW-DF2": 0.34, "optB88-vdW": 0.41, "HSE06-D3(BJ)": 0.35, "ωB97M-V": 0.4, "spread": "0.10 eV (23%)"}, "vibrations": "calculated", "log10_prefactor_per_second_at_250_C": 12.0}, "other_reactions": [{"equation": "Hthd → thd* + H*, by O–H scission, opening one of the face's Si–O bonds", "doubts": ["Some of these results are doubtful; see the notes after them."], "r²SCAN+rVV10": {"reaction_energy_eV": -0.61}, "notes_on_the_results": {"doubts": ["At 250 °C its product mostly falls back.", "Its reaction energy is that of a lower form of the product, to which no way was calculated."]}}]}}, "inhibitor_layers": {"TiN(100)": {"form": "a layer of C₁₁H₁₉O₂ from Hthd, held by O–Ti bonds (Hthd → C₁₁H₁₉O₂* + ½ H₂)", "molecules_in_the_cell": 3, "molecules_per_nm2": 1.7, "height_Å": 5.9, "bonds_to_the_face": {"O–Ti": {"for_each_molecule": 2.0, "mean_Å": 1.97}}, "share_of_the_face_hidden_from_above": 0.86, "widest_opening_from_above_Å": 2.7, "widest_opening_with_one_missing_Å": 4.3, "energy_of_adding_the_first_eV": {"r²SCAN+rVV10": -2.57, "rev-vdW-DF2": -2.17, "optB88-vdW": -2.51, "spread": "0.40 eV (16%)"}, "loss_by_H₂": {"equation": "C₁₁H₁₉O₂* + H₂ → Hthd + H*", "doubts": ["Its top is the highest structure on the lowest way through all that DFT's search calculated, and may be no true saddle.", "Some of these results are doubtful; see the notes after them."], "note": "In r²SCAN+rVV10 its top is crossed far faster than this, and the rate is set by the escape of what leaves.", "reaction_energy_with_the_by_product_adsorbed_eV": {"r²SCAN+rVV10": 1.21, "rev-vdW-DF2": 1.29, "optB88-vdW": 1.33, "spread": "0.12 eV (10%)"}, "reaction_energy_with_the_by_product_in_the_gas_eV": {"r²SCAN+rVV10": 2.76, "rev-vdW-DF2": 2.46, "optB88-vdW": 2.97, "spread": "0.51 eV (18%)"}, "vibrations": "calculated and estimated", "log10_rate_per_molecule_per_second": {"r²SCAN+rVV10": [-23.2, -16.9, -12.6], "rev-vdW-DF2": [-19.7, -14.0, -10.2], "optB88-vdW": [-25.8, -18.9, -14.4], "spread": [6.1, 4.9, 4.2]}, "notes_on_the_results": {"doubts": ["An approximate top stands in for its transition state, so its rate is rough.", "Its top has no imaginary vibration among the atoms that were moved, so it's very flat, or needs more of the face to move."]}}}, "SiO₂": {"form": "a layer of C₁₁H₁₉O₂ from Hthd, held by O–Si bonds, in place of some of the face's OH (Hthd + OH* → C₁₁H₁₉O₂* + H₂O)", "doubts": ["Some of these results are doubtful; see the notes after them."], "molecules_in_the_cell": 2, "molecules_per_nm2": 1.4, "height_Å": 4.9, "bonds_to_the_face": {"O–Si": {"for_each_molecule": 1.5, "mean_Å": 1.77}}, "hydrogen_bonds": {"the face's O–H to its O": {"for_each_molecule": 0.5, "mean_Å": 1.92}}, "share_of_the_face_hidden_from_above": 0.73, "widest_opening_from_above_Å": 3.4, "widest_opening_with_one_missing_Å": 6.9, "face's_protons_left_in_the_cell": {"O–H": 4}, "energy_of_adding_the_first_eV": {"r²SCAN+rVV10": -0.32, "rev-vdW-DF2": -0.19, "optB88-vdW": -0.5, "HSE06-D3(BJ)": -0.35, "ωB97M-V": -0.46, "spread": "0.31 eV (97%)"}, "loss_by_heat": {"equation": "C₁₁H₁₉O₂* + H* → Hthd", "doubts": ["Some of these results are doubtful; see the notes after them."], "note": "In r²SCAN+rVV10 its top is crossed far faster than this, and the rate is set by the escape of what leaves.", "reaction_energy_with_the_by_product_adsorbed_eV": {"r²SCAN+rVV10": 2.35, "rev-vdW-DF2": 2.04, "optB88-vdW": 2.09, "HSE06-D3(BJ)": 2.39, "ωB97M-V": 2.34, "spread": "0.35 eV (15%)"}, "reaction_energy_with_the_by_product_in_the_gas_eV": {"r²SCAN+rVV10": 3.46, "rev-vdW-DF2": 3.07, "optB88-vdW": 3.61, "HSE06-D3(BJ)": 3.58, "ωB97M-V": 3.58, "spread": "0.54 eV (16%)"}, "vibrations": "calculated", "log10_rate_per_molecule_per_second": {"r²SCAN+rVV10": [-21.0, -13.5, -8.4], "rev-vdW-DF2": [-16.4, -9.7, -5.3], "optB88-vdW": [-22.9, -14.9, -9.6], "HSE06-D3(BJ)": [-22.5, -14.6, -9.4], "ωB97M-V": [-22.5, -14.6, -9.4], "spread": [6.5, 5.2, 4.3]}, "notes_on_the_results": {"doubts": ["The layer is crowded, in that its weakest molecule gains up to 0.5 eV less than a lone one in r²SCAN+rVV10. Any one molecule's loss can relieve that, so a fast loss may only thin the layer."]}}, "loss_by_H₂": {"equation": "C₁₁H₁₉O₂* + H₂ → Hthd + H*", "doubts": ["Some of these results are doubtful; see the notes after them."], "reaction_energy_with_the_by_product_in_the_gas_eV": {"r²SCAN+rVV10": 1.49, "rev-vdW-DF2": 1.33, "optB88-vdW": 1.79, "HSE06-D3(BJ)": 1.47, "ωB97M-V": 1.62, "spread": "0.46 eV (31%)"}, "vibrations": "calculated", "log10_rate_per_molecule_per_second": {"r²SCAN+rVV10": [-19.8, -15.4, -12.4], "rev-vdW-DF2": [-19.1, -14.8, -11.9], "optB88-vdW": [-19.7, -15.3, -12.3], "HSE06-D3(BJ)": [-19.6, -15.2, -12.2], "ωB97M-V": [-21.9, -17.0, -13.8], "spread": [2.8, 2.2, 1.9]}, "notes_on_the_results": {"doubts": ["The layer is crowded, in that its weakest molecule gains up to 0.5 eV less than a lone one in r²SCAN+rVV10. Any one molecule's loss can relieve that, so a fast loss may only thin the layer."]}}, "notes_on_the_results": {"doubts": ["At 200 °C, with the inhibitor at 100 Pa and what it gives off at 0.1 Pa, this layer's free energy is up to 0.2 eV a cell above that of a layer of 1 molecule, by r²SCAN+rVV10 and a lone molecule's thermal terms. So it would fill only with more of the inhibitor, or less of that gas."]}}}, "precursor_on_a_full_layer": {"TiN(100)": {"cell": "1.78 nm², with 256 atoms in the slab and its layer, 2×2 k-points and a cutoff of 540 eV", "not_searched": ["No further reaction was searched, since in the learned potential the precursor reacts freely with the face itself."], "whole_molecule": {"held_by": "bonding of its O to the face's Ti", "shortest_distances_Å": {"its O to the face's Ti": 1.77}, "height_of_its_Ru_above_the_undisturbed_layer's_highest_heavy_atom_Å": -2.6, "bader_charge_of_the_bound_molecule_e": -2.09, "binding_energy_eV": {"r²SCAN+rVV10": -6.86, "rev-vdW-DF2": -5.6, "optB88-vdW": -6.11, "spread": "1.26 eV (18%)"}, "vibrations": "estimated", "desorption": {"log10_prefactor_per_second_at_250_C": 17.8, "log10_rate_constant_per_second": {"r²SCAN+rVV10": [-63.7, -48.1, -37.5], "rev-vdW-DF2": [-48.6, -35.9, -27.3], "optB88-vdW": [-54.7, -40.8, -31.4], "spread": [15.1, 12.2, 10.2]}}}, "fastest_reaction_by_r²SCAN+rVV10_at_250_C": {"equation": "RuO₄ → RuO₃* + O*", "doubts": ["Some of these results are doubtful; see the notes after them."], "sort": "scission of its Ru–O bond", "reaction_energy_eV": {"r²SCAN+rVV10": -8.89, "rev-vdW-DF2": -7.33, "optB88-vdW": -7.84, "spread": "1.56 eV (18%)"}, "vibrations": "from the clean face and estimated", "notes_on_the_results": {"doubts": ["A constrained structure stands in for its transition state, so its rate is rough.", "No top was located before its product, and none is given. A constrained structure beyond that product stands in for one in its rates, which would be about the same without it.", "Other bonds changed too, or an inhibitor was pushed up, and the energies include that."]}}, "other_reactions": [{"equation": "RuO₄ → its products* (Ru–O parted)", "doubts": ["Some of these results are doubtful; see the notes after them."], "r²SCAN+rVV10": {"reaction_energy_eV": -8.89}, "notes_on_the_results": {"doubts": ["No barrier was found.", "That nothing hinders its way from the gas is the learned potential's finding alone."]}}]}, "SiO₂": {"note": "These take the layer as given, though r²SCAN+rVV10 doesn't show it to stay at 150 °C.", "cell": "1.45 nm², with 161 atoms in the slab and its layer, 1×1 k-points and a cutoff of 540 eV", "whole_molecule": {"held_by": "no bond or hydrogen bond, going by distances", "shortest_distances_Å": {"its Ru to the face's O": 3.04}, "height_of_its_Ru_above_the_undisturbed_layer's_highest_heavy_atom_Å": -1.9, "bader_charge_of_the_bound_molecule_e": -0.09, "binding_energy_eV": {"r²SCAN+rVV10": -0.5, "rev-vdW-DF2": -0.34, "optB88-vdW": -0.54, "HSE06-D3(BJ)": -0.48, "spread": "0.20 eV (40%)"}, "vibrations": "estimated", "desorption": {"log10_prefactor_per_second_at_250_C": 15.4, "log10_rate_constant_per_second": {"r²SCAN+rVV10": [10.7, 11.6, 12.2], "rev-vdW-DF2": [12.7, "at once", "at once"], "optB88-vdW": [10.3, 11.3, 11.9], "HSE06-D3(BJ)": [11.0, 11.9, 12.4], "spread": [null, null]}}}, "fastest_reaction_by_r²SCAN+rVV10_at_250_C": {"equation": "[C₁₁H₁₉O₂]* + RuO₄ → [C₁₁H₁₉O₂]O₂RuO₂*, where the inhibitor's group is in square brackets", "sort": "an attack across one of the inhibitor's π bonds", "lengths_at_its_top_Å": {"C–O, forming": 2.06}, "reaction_energy_eV": {"r²SCAN+rVV10": -1.26, "rev-vdW-DF2": -0.87, "optB88-vdW": -1.02, "HSE06-D3(BJ)": -1.9, "spread": "1.03 eV (82%)"}, "vibrations": "calculated and estimated", "log10_prefactor_per_second_at_250_C": 11.7, "notes_on_the_results": {"doubts": ["The search met a form of the layer that lies 0.32 eV below the one that it was given, and its energies count from that."]}}, "other_reactions": [{"equation": "O–H* + RuO₄ → O–RuO₃(OH)*", "r²SCAN+rVV10": {"reaction_energy_eV": 0.57}, "notes_on_the_results": {"doubts": ["At 250 °C its product mostly falls back.", "The search met a form of the layer that lies 0.32 eV below the one that it was given, and its energies count from that."]}}], "notes_on_the_results": {"doubts": ["The search met a form of the layer that lies 0.32 eV below the one that it was given, and its energies count from that."]}}}, "precursor_on_a_layer_with_one_molecule_missing": {"TiN(100)": {"cell": "1.78 nm², with 224 atoms in the slab and its layer, 2×2 k-points and a cutoff of 540 eV", "not_searched": ["No further reaction was searched, since in the learned potential the precursor reacts freely with the face itself."], "whole_molecule": "No adsorbed state in which it stays whole is given.", "other_reactions": [{"equation": "RuO₄ → its products* (Ru–O parted)", "doubts": ["Some of these results are doubtful; see the notes after them."], "r²SCAN+rVV10": {"reaction_energy_eV": -9.04}, "notes_on_the_results": {"doubts": ["No barrier was found.", "That nothing hinders its way from the gas is the learned potential's finding alone."]}}], "notes_on_the_results": {"doubts": ["No sound bound state of the whole precursor was found, but a pose reacted as DFT relaxed it."]}}, "SiO₂": {"note": "These take the layer as given, though r²SCAN+rVV10 doesn't show it to stay at 150 °C.", "cell": "1.45 nm², with 131 atoms in the slab and its layer, 1×1 k-points and a cutoff of 540 eV", "whole_molecule": {"held_by": "hydrogen bonding of its O to the face's H", "shortest_distances_Å": {"its O to the face's H": 1.96}, "height_of_its_Ru_above_the_undisturbed_layer's_highest_heavy_atom_Å": -3.7, "bader_charge_of_the_bound_molecule_e": -0.03, "binding_energy_eV": {"r²SCAN+rVV10": -0.61, "rev-vdW-DF2": -0.39, "optB88-vdW": -0.65, "HSE06-D3(BJ)": -0.59, "spread": "0.26 eV (43%)"}, "vibrations": "estimated", "desorption": {"log10_prefactor_per_second_at_250_C": 15.4, "log10_rate_constant_per_second": {"r²SCAN+rVV10": [9.5, 10.6, 11.4], "rev-vdW-DF2": [12.1, 12.8, "at once"], "optB88-vdW": [9.0, 10.3, 11.1], "HSE06-D3(BJ)": [9.7, 10.8, 11.5], "spread": [3.1, 2.5, null]}}}, "fastest_reaction_by_r²SCAN+rVV10_at_250_C": {"equation": "[C₁₁H₁₉O₂]* + RuO₄ → [C₁₁H₁₉O₂]O₂RuO₂*, where the inhibitor's group is in square brackets", "doubts": ["Some of these results are doubtful; see the notes after them."], "sort": "an attack across one of the inhibitor's π bonds", "lengths_at_its_top_Å": {"C–O, forming": 2.01}, "reaction_energy_eV": {"r²SCAN+rVV10": -1.49, "rev-vdW-DF2": -1.15, "optB88-vdW": -1.25, "HSE06-D3(BJ)": -2.18, "spread": "1.03 eV (69%)"}, "vibrations": "calculated and estimated", "log10_prefactor_per_second_at_250_C": 11.8, "notes_on_the_results": {"doubts": ["Its saddle wasn't followed down to the reactants and the products.", "Other bonds changed too, or an inhibitor was pushed up, and the energies include that."]}}, "other_reactions": [{"equation": "O–H* + RuO₄ → O–RuO₃(OH)*", "r²SCAN+rVV10": {"reaction_energy_eV": 0.48}, "notes_on_the_results": {"doubts": ["At 250 °C its product mostly falls back."]}}]}}, "comparison": {"about": "These are calculated steps on ideal slabs, and no forecast of whether or where a film grows, even where the methods agree. A rule that we built on such steps called 22 of 50 published cases of selective deposition rightly (44%), where always saying “no selectivity” gets 25. What follows comes from the same states as the rates above. The precursor's uptake is how often an empty site gains it for at least a second. Where the bound molecule stays that long, every collision is assumed to count, less any that a calculated saddle before that state turns back. Otherwise it's the collisions times the chance of its likeliest reaction that leaves its central atom there. It has a range where a product can fall back or carry that atom off, or where the whole molecule, if it ignored its neighbours, would fill most sites but leaves within a second, as the further step that uses that state up takes a second or no time. Where r²SCAN+rVV10 has a by-product leave within that second, its calculated exit is the further step, and gives no range. By our own criterion the inhibitor stays where a lone molecule takes the layer's form within 100 s at 100 Pa, and then can't return to the gas within a second. A form that loses an H to a metal, or an acidic one to a bare metallic nitride's N or a metal's adsorbed O (whose hop to the metal is assumed), stays instead unless it's over 0.2 eV uphill in free energy, with that H adsorbed or gone as H₂ at 0.1 Pa, and always where we lack the H's energy. The layer is then taken to be complete, unless heat removes one of its molecules, or takes one over the top of a scission on a metal (other than a β hydrogen's), within a second, which may only thin it, and the precursor then has no rate. Nor has it where a form that wouldn't last crosses such a top, or loses one of two fragments other than H, sooner than it returns to the gas. Otherwise, where no form stays the surface is taken to be clean, though a few molecules may still break there, and where only another form does, whose layer wasn't calculated, the precursor has no rate. A layer is full by our own cut-off on what a further molecule gains, and a missing molecule's site is as it was before the inhibitor came. Further bonds, cross-links and reactions of a molecule's leftover ligands are left out, and only a few sorts of loss were searched. A form that has given off a by-product is assumed not to return, though on a hydroxylated oxide it might, by taking a neighbouring OH's proton.", "the_inhibitor's_fate": {"TiN(100)": {"note": "These leave out its decomposition, which has no calculated rate.", "r²SCAN+rVV10": ["stays unless it decomposes", "stays unless it decomposes", "stays unless it decomposes"], "rev-vdW-DF2": ["stays unless it decomposes", "stays unless it decomposes", "stays unless it decomposes"], "optB88-vdW": ["stays unless it decomposes", "stays unless it decomposes", "stays unless it decomposes"]}, "SiO₂": {"r²SCAN+rVV10": ["reacts too slowly to stay", "stays but may not fill its layer", "stays but may not fill its layer"], "rev-vdW-DF2": ["reacts too slowly to stay", "reacts too slowly to stay", "reacts too slowly to stay"], "optB88-vdW": ["reacts too slowly to stay", "stays", "stays"], "HSE06-D3(BJ)": ["reacts too slowly to stay", "stays", "stays but may not fill its layer"], "ωB97M-V": ["reacts too slowly to stay", "stays", "stays"]}}, "log10_of_the_precursor's_uptake_on_TiN(100)_over_that_on_SiO₂": {"without the inhibitor": {"r²SCAN+rVV10": ["11.3 to 23.4", "10.0 to 22.0", "9.1 to 21.1"], "rev-vdW-DF2": ["12.2 to 24.7", "10.7 to 23.1", "9.6 to 21.9"], "optB88-vdW": ["10.1 to 22.2", "9.0 to 21.1", "8.2 to 20.3"], "spread": [2.5, 2.0, 1.6]}}, "at_250_C": {"the inhibitor": "By r²SCAN+rVV10, on TiN(100) the inhibitor stays unless it decomposes, and on SiO₂ it stays but may not fill its layer. On TiN(100) no rate is given for the layer's loss by heat. On SiO₂ the full layer's free energy is up to 0.3 eV a cell above that of 1 of its 2 molecules, with its by-product at 0.1 Pa, so it may not fill. By rev-vdW-DF2, on SiO₂ it reacts too slowly to stay.", "without the inhibitor": "By r²SCAN+rVV10, on TiN(100) the precursor binds by 8.8 eV and stays, and is assumed to be taken up at every collision, which is an upper limit, as any barrier on its way in is left out. On TiN(100) its bound state already has a bond far longer than in the gas, and so is partly reacted. On SiO₂ the precursor is taken up by reacting (O–H* + RuO₄ → O–RuO₃(OH)*), at under 10^-10 s⁻¹, or at about 10^-6 s⁻¹ if that product, which can fall back, is used up at once. Its calculated uptake is at least tenfold faster on TiN(100) by all 3 methods."}}}